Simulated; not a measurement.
{"formula": "La3Zn3Ge2", "space_group": "Cmcm", "property": "plasma frequency and Fermi velocity", "method": {"name": "r²SCAN", "program": "The DFT code and BoltzTraP2 26.3.1", "known_error": "In our tests on 28 metals, its plasma frequencies missed the measured ones by 13% in the median and were mostly too high, most of all in the magnets Fe and FeSn, at 1.7 and 2.6 times the measured."}, "notes": ["BoltzTraP2 interpolated the bands from 258 irreducible k-points. The sums over the Fermi surface are at 300 K, without spin–orbit coupling. The plasma frequency is Drude's, unscreened. All electrons are taken to have one mean free path λ, which isn't calculated. Correlations that make electrons heavier are left out."], "structure": {"cell": {"a": 4.248, "b": 11.644, "c": 15.966}, "sites": [["La", "4c", 0, 0.0596, 0.25], ["La", "8f", 0, 0.3505, 0.0915], ["Zn", "4c", 0, 0.7834, 0.25], ["Zn", "8f", 0, 0.0717, 0.053], ["Ge", "8f", 0, 0.3526, 0.6163]], "relaxed_in": "r²SCAN", "starting_structure": "a calculated one from the Alexandria database"}, "values": {"plasma_frequency_eV": 1.98, "rms_fermi_velocity_1e5_m_per_s": 2.5, "resistivity_times_mean_free_path_1e-16_ohm_m2": 34.1, "lowest_plasma_frequency_eV": 1.53, "highest_plasma_frequency_eV": 2.62, "resistivity_times_mean_free_path_along_best_axis_1e-16_ohm_m2": 20.9, "resistivity_times_mean_free_path_along_worst_axis_1e-16_ohm_m2": 53.4}, "ground_state": {"method": "r²SCAN", "program": "dft", "energy_above_hull_meV_per_atom": 56, "magnetic_order": "none"}, "notes_on_the_results": {"notes": ["The plasma frequency is 2.62 eV along a, 1.61 along c and 1.53 along b, with a root mean square of 1.98. On their own k-mesh, these sums have 0.59 states per eV and atom at the Fermi level.", "The resistivity times λ is 20.9 × 10⁻¹⁶ Ω m² along a, 47.2 along c and 53.4 along b, with a harmonic mean of 34.1."]}, "run_times": {"this_property": ["r²SCAN single point with band energies, 5 runs (16 atoms, 120 k-points): from 16 s (bands at 50 k-points) to 1.8 min (bands at 320 k-points) on 16 vCPUs, summing to 4.0 min.", "BoltzTraP2, band interpolation and Boltzmann transport, 3 runs (16 atoms, 9 bands): from 2 s (50 irreducible k-points) to 3 s (258 irreducible k-points) on 4 vCPUs (Intel Xeon), summing to 8 s.", "Together these used 65 vCPU-minutes."]}}